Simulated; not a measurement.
{"formula": "PdGaF5", "space_group": "Immm", "property": "electric field gradients and quadrupole couplings", "method": {"name": "r²SCAN", "program": "dft", "known_error": "In our tests on 74 crystals, none a known magnet or with a U, 83 quadrupole couplings lay typically 10% from the measured ones, but small ones can be far off, and in four salts with nearly degenerate d orbitals Fe's Mössbauer splittings were mostly 1.6 to 3 times too large."}, "notes": ["The gradients are for atoms at rest. Vzz is the tensor's principal value of largest size. A coupling is the size of eQVzz/h, for the isotope's tabulated quadrupole moment Q (Stone, IAEA, INDC(NDS)-0833, 2021). A site's number counts its element's sites in the structure's order.", "The gradients are those of the magnetic state, whose order, uneven filling of the orbitals or slight distortion can give a site a gradient or an asymmetry that the structure's symmetry forbids. Where it makes a site's atoms differ, the largest is given. An NQR line leaves out the hyperfine field of that order, which would split it.", "The remaining notes are on the crystal's structure and ground state.", "r²SCAN can choose the wrong magnetic order, or give one to a crystal that really has none."], "caution": "The crystal's structure or ground state is in some doubt; see the notes after the results.", "values": {"sites": {"Pd": {"Vzz_1e21_V_per_m2": null}, "Ga": {"Vzz_1e21_V_per_m2": -3.51, "asymmetry": 0.36, "Vzz_axis": "along c (towards a neighbouring F)", "isotope": "69Ga", "quadrupole_coupling_size_MHz": 14.5, "highest_NQR_line_MHz": 7.4}, "F1": {"Vzz_1e21_V_per_m2": 15.2, "asymmetry": 0.2}, "F2": {"Vzz_1e21_V_per_m2": -11.5, "asymmetry": 0.08}, "F3": {"Vzz_1e21_V_per_m2": 16.9, "asymmetry": 0.03}}}, "structure": {"cell": {"a": 3.723, "b": 6.388, "c": 7.919}, "sites": [["Pd", "2a", 0, 0, 0], ["Ga", "2c", 0.5, 0.5, 0], ["F", "2d", 0.5, 0, 0.5], ["F", "4h", 0, 0.3008, 0.5], ["F", "4i", 0, 0, 0.2663]], "relaxed_in": "r²SCAN", "starting_structure": "a calculated one from the Alexandria database"}, "ground_state": {"method": "r²SCAN", "program": "dft", "energy_above_hull_meV_per_atom": 54, "magnetic_order": "antiferromagnetic"}, "notes_on_the_results": {"notes": ["In 10²¹ V/m², Vzz comes out as −10.9 (asymmetry 0.02) at Pd. That isn't given as a value, since it's what is left of large parts that cancel, on which our codes have disagreed.", "By Löwdin's projections, Ga's p orbital along the axis of Vzz holds 0.36 electrons, and the two across it 0.36 each on average. These counts move charge from anions to cations, so they compare only between sites with like neighbours, and to about 0.03 electron. In our tests an imbalance of under 0.2 electron followed the gradient poorly.", "The remaining notes are on the crystal's structure and ground state.", "Without a U, the gap in r²SCAN of a compound with moments on an open d shell can be several times too narrow."]}, "run_times": {"this_property": ["r²SCAN single point with electric field gradients (14 atoms, 243 k-points, spin-polarised): 13 s on 16 vCPUs (AMD EPYC).", "r²SCAN single point (14 atoms, 243 k-points, spin-polarised): 12 s on 16 vCPUs (AMD EPYC).", "Together these used 6.7 vCPU-minutes."]}}